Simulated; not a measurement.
{"material": "amorphous SiO₂/largely crystalline HfO₂ with an oxide layer of 75% Dy and 25% Lu", "family": "dipole layers between amorphous silica and largely crystalline hafnia", "design": {"dopant": "Dy", "codopant": "Lu", "share": 25}, "added_cations_1e14_per_cm2": {"Dy": 5.44, "Lu": 1.81}, "method": "Learned potentials made this structure. NEP89 quenched the two films, and PET-MAD relaxed them, and then, with every mass set to 25 u, melted the middle of the stack at 5000 K, held it at 3200 K for 4.5 ps, cooled it to 1400 K in 9 ps and then to 100 K, and relaxed it. r²SCAN in our DFT code at 500 eV (PAW, Γ point, dipole correction) then relaxed it for up to 12 steps, towards 0.12 eV/Å. Atoms tagged 0 stayed where the potentials put them, and those tagged 2 moved as one body. The undoped stacks' and crystalline oxides' values were calculated beforehand in our DFT code, with the same PAW files. A threshold shift is the vacuum step of a blank, which is the same stack with a layer of HfO₂, less this stack's. The learned potential is poor for open 4f shells, so it melted Y in place of Dy, and only the DFT relaxation tells the two apart. There Dy is trivalent, with its 4f electrons held in the core, so their levels are left out of the gap.", "check_against_measurements": "This method missed its check: for six elements, differences between mean shifts were 0.32 V off, where 0.25 was allowed and predicting no change gives 0.44. That supports a large change's direction, and not its size. The other quantities are unchecked. Measured with Dy alone, in other stacks: about −0.25 V from a 1 nm cap, of which an unknown share reached the interface (Van Elshocht et al., Journal of Vacuum Science and Technology B 27, 209, 2009). No measured shift was compared for Lu.", "limits": "There is no silicon channel, gate metal or fixed charge, and the layer was put at the interface by hand. The potentials have no explicit long-range electrostatics. PET-MAD's energies favour large dipoles more than r²SCAN's do, so it probably exaggerates differences between layers. The slab's free faces can set its gap. The melt's height is fixed by an assumed volume for each oxide, which the added thickness mostly repeats.", "note": "This is one small glass. Its step scatters from glass to glass by 0.6 to 1.2 V, depending on the layer, so only the mean of many is a prediction. A state's shares are as our DFT code divides it among the atoms, and another division would give other shares.", "caution": "Some of these results are doubtful; see the notes after them.", "zero_of_the_shifts": "The blank only adds HfO₂ to HfO₂, which should shift nothing, yet its vacuum step lies 0.26 ± 0.05 V from that of the stack with no layer, for an unknown cause. So the zero of these shifts is unsure by about that much, and those from the blank were mostly more negative than the measured ones.", "threshold_shift_of_all_cells_V": {"mean": -0.38, "standard_error": 0.07, "cells": 128, "mean_from_the_stack_with_no_layer": -0.116}, "r2SCAN": {"vacuum_step_hafnia_less_silica_eV": -1.343, "slab_gap_eV": 4.334, "highest_filled_state_shares": {"Si": 0.02, "O": 0.93, "Hf": 0.0, "Dy": 0.01, "Lu": 0.04}, "lowest_empty_state_shares": {"Si": 0.02, "O": 0.48, "Hf": 0.41, "Dy": 0.08, "Lu": 0.02}, "threshold_shift_V": -0.498, "largest_force_left_eV_per_angstrom": 0.074, "dopants": {"Dy": {"effective_coordination_number": 4.87, "oxygen_bond_angstrom": 2.265, "share_of_its_oxygens_on_Si": 0.68, "share_of_its_oxygens_on_Hf": 0.4}, "Lu": {"effective_coordination_number": 4.48, "oxygen_bond_angstrom": 2.146, "share_of_its_oxygens_on_Si": 0.9, "share_of_its_oxygens_on_Hf": 0.0}}, "Si_O_Si_bridges": 38, "oxygens_on_one_Si": 20, "O_O_bonds": 0}, "structure_from_the_learned_potentials": {"cell_angstrom": [10.5, 10.5, 29.0], "elements": "Si O O O O Si Si O O O Si O Si O O Si Si O Si Si O O O O O O O Si O O Si O O O O O O O Si O Si Si O O Si O Si O O O O Si O O O O Si O O O Si O O Si O O Si O O Si Si Si O O O O Hf O O Hf Hf O O O O O Hf O O O O O Hf O O O Hf O O O O O O Hf O O Hf Hf Hf O O O O O Hf O O Hf Hf Hf O O Hf O O Hf O O O O Hf Hf O O Hf O Hf O Hf Hf O Hf Hf O O O O Dy Dy Lu O Dy O O O O O O Lu Dy Dy O Dy O", "tags": "11111010010010001101010101001101001111001001101010010010000111100101101111211121121112111212112221221111212212122111111222222121212211222212222211111111111111111111", "positions_angstrom": [[10.396, 4.754, 10.703], [8.555, 9.442, 14.406], [1.766, 7.692, 11.829], [7.084, 9.344, 11.925], [9.434, 3.473, 10.224], [1.683, 9.349, 5.756], [9.132, 7.074, 9.374], [3.358, 4.165, 8.352], [4.925, 0.256, 5.514], [1.779, 8.186, 18.218], [9.61, 0.079, 5.94], [5.833, 0.377, 7.98], [5.235, 2.285, 10.689], [0.012, 7.313, 8.632], [5.95, 8.423, 5.184], [5.747, 9.278, 8.25], [9.823, 9.93, 10.319], [0.245, 4.593, 12.25], [7.364, 8.308, 6.028], [8.377, 2.275, 9.846], [2.105, 6.207, 7.599], [3.695, 4.91, 16.398], [8.967, 1.576, 5.762], [8.858, 8.65, 9.801], [4.511, 8.769, 7.305], [5.462, 9.078, 9.843], [7.072, 8.589, 7.612], [4.584, 9.181, 5.711], [1.8, 10.007, 13.373], [5.266, 0.817, 11.411], [1.116, 0.447, 8.061], [4.92, 3.45, 11.78], [8.209, 4.13, 6.452], [3.106, 8.949, 5.033], [7.427, 9.671, 16.681], [0.469, 7.888, 14.007], [6.809, 2.538, 10.282], [5.757, 6.108, 12.309], [8.014, 2.541, 6.684], [8.266, 6.064, 8.353], [8.657, 8.898, 15.907], [0.682, 6.831, 7.228], [0.907, 7.991, 6.149], [0.784, 10.328, 9.569], [5.686, 9.772, 11.33], [1.533, 2.036, 8.046], [4.468, 8.909, 14.002], [8.243, 2.182, 8.256], [1.273, 4.987, 9.796], [2.145, 10.183, 7.068], [6.48, 2.259, 6.277], [0.957, 8.778, 12.693], [10.131, 0.107, 7.498], [10.202, 5.732, 6.572], [2.354, 3.668, 14.37], [7.892, 6.78, 5.859], [8.597, 5.654, 6.803], [3.987, 2.076, 7.086], [8.492, 9.428, 5.621], [9.405, 6.125, 10.667], [3.763, 3.846, 15.176], [3.73, 6.404, 9.636], [5.852, 8.209, 14.575], [5.31, 1.259, 6.718], [0.48, 10.253, 5.062], [3.957, 2.116, 9.646], [3.064, 2.584, 8.284], [10.226, 9.42, 11.815], [3.294, 5.39, 12.552], [2.675, 5.5, 8.919], [4.83, 4.83, 12.674], [9.069, 5.8, 16.369], [10.121, 9.371, 16.54], [5.225, 2.701, 17.93], [1.976, 9.303, 22.153], [9.267, 3.007, 17.923], [7.153, 9.336, 18.753], [3.773, 8.977, 16.658], [8.974, 9.303, 22.152], [3.574, 9.358, 18.606], [1.95, 6.832, 19.849], [3.726, 8.977, 23.966], [3.725, 7.876, 19.943], [1.989, 5.461, 18.396], [0.223, 0.202, 20.331], [1.971, 1.33, 21.952], [0.348, 4.203, 18.627], [0.157, 5.393, 20.286], [3.782, 5.378, 20.246], [5.475, 4.051, 22.152], [7.218, 2.688, 19.58], [8.976, 4.055, 22.155], [5.58, 6.61, 19.817], [5.391, 0.1, 18.347], [3.724, 1.284, 23.906], [0.224, 6.536, 23.916], [3.726, 10.416, 22.435], [5.644, 7.965, 18.188], [7.225, 6.535, 23.911], [1.976, 4.055, 22.15], [8.885, 8.3, 18.502], [7.212, 0.231, 20.281], [3.714, 0.21, 20.28], [5.422, 1.576, 19.804], [0.227, 3.725, 23.965], [7.155, 7.938, 20.22], [5.474, 7.83, 23.542], [0.224, 10.418, 22.436], [7.096, 3.568, 17.663], [7.223, 3.725, 23.967], [0.221, 2.746, 20.078], [0.224, 8.978, 23.965], [8.972, 1.331, 21.955], [3.746, 2.727, 20.006], [3.695, 4.196, 18.504], [5.5, 5.309, 18.199], [1.947, 2.966, 18.217], [8.984, 1.69, 19.878], [8.914, 6.767, 19.875], [8.974, 7.831, 23.542], [8.976, 6.582, 21.958], [3.726, 6.535, 23.914], [5.474, 2.579, 23.541], [5.472, 1.33, 21.955], [0.224, 1.285, 23.908], [1.988, 1.585, 19.815], [7.223, 8.976, 23.966], [1.923, 0.152, 18.372], [5.472, 6.578, 21.958], [7.333, 2.057, 16.341], [8.975, 2.58, 23.541], [1.974, 7.832, 23.546], [5.006, 4.411, 14.254], [7.313, 5.447, 20.255], [0.225, 5.17, 22.443], [5.476, 9.301, 22.15], [3.726, 5.168, 22.44], [7.225, 1.284, 23.912], [0.157, 9.365, 18.758], [7.225, 5.167, 22.44], [1.973, 6.582, 21.961], [1.975, 2.58, 23.538], [7.226, 10.418, 22.438], [3.724, 3.726, 23.966], [0.207, 7.923, 20.189], [4.266, 10.447, 14.484], [4.575, 8.996, 12.321], [7.638, 7.875, 13.252], [1.286, 5.642, 13.697], [2.486, 1.442, 14.219], [8.482, 7.27, 15.819], [9.506, 1.276, 16.421], [3.355, 7.793, 14.426], [4.063, 2.286, 15.526], [9.111, 0.392, 18.379], [7.697, 4.928, 16.324], [1.054, 0.922, 15.572], [10.343, 5.336, 15.527], [3.74, 7.141, 11.498], [1.662, 9.156, 15.55], [4.862, 7.007, 16.307], [9.466, 5.776, 18.004], [5.534, 0.811, 16.232], [8.93, 0.81, 10.361]]}, "structure_after_r2SCAN": {"cell_angstrom": [10.5, 10.5, 29.0], "elements": "Si O O O O Si Si O O O Si O Si O O Si Si O Si Si O O O O O O O Si O O Si O O O O O O O Si O Si Si O O Si O Si O O O O Si O O O O Si O O O Si O O Si O O Si O O Si Si Si O O O O Hf O O Hf Hf O O O O O Hf O O O O O Hf O O O Hf O O O O O O Hf O O Hf Hf Hf O O O O O Hf O O Hf Hf Hf O O Hf O O Hf O O O O Hf Hf O O Hf O Hf O Hf Hf O Hf Hf O O O O Dy Dy Lu O Dy O O O O O O Lu Dy Dy O Dy O", "tags": "11111010010010001101010101001101001111001001101010010010000111100101101111211121121112111212112221221111212212122111111222222121212211222212222211111111111111111111", "positions_angstrom": [[10.4, 4.741, 10.692], [8.786, 8.627, 14.23], [1.792, 7.855, 11.382], [7.186, 9.41, 11.894], [9.426, 3.472, 10.219], [1.683, 9.349, 5.756], [9.139, 7.064, 9.37], [3.358, 4.165, 8.352], [4.925, 0.256, 5.514], [2.112, 7.482, 18.227], [9.61, 0.079, 5.94], [5.833, 0.377, 7.98], [5.255, 2.231, 10.671], [0.012, 7.313, 8.632], [5.95, 8.423, 5.184], [5.747, 9.278, 8.25], [9.846, 9.915, 10.334], [0.273, 4.551, 12.227], [7.364, 8.308, 6.028], [8.396, 2.254, 9.841], [2.105, 6.207, 7.599], [4.103, 4.387, 16.434], [8.967, 1.576, 5.762], [8.862, 8.629, 9.825], [4.511, 8.769, 7.305], [5.503, 9.064, 9.846], [7.072, 8.589, 7.612], [4.584, 9.181, 5.711], [1.929, 9.846, 13.261], [5.244, 0.776, 11.419], [1.116, 0.447, 8.061], [5.0, 3.376, 11.785], [8.209, 4.13, 6.452], [3.106, 8.949, 5.033], [7.846, 9.184, 16.57], [0.786, 7.612, 13.777], [6.825, 2.467, 10.276], [5.855, 6.047, 12.168], [8.014, 2.541, 6.684], [8.266, 6.064, 8.353], [8.952, 8.254, 15.764], [0.682, 6.831, 7.228], [0.907, 7.991, 6.149], [0.792, 10.323, 9.564], [5.758, 9.76, 11.323], [1.533, 2.036, 8.046], [4.625, 8.56, 13.978], [8.243, 2.182, 8.256], [1.255, 4.988, 9.773], [2.145, 10.183, 7.068], [6.48, 2.259, 6.277], [1.047, 8.675, 12.527], [10.131, 0.107, 7.498], [10.202, 5.732, 6.572], [2.632, 3.392, 14.345], [7.892, 6.78, 5.859], [8.597, 5.654, 6.803], [3.987, 2.076, 7.086], [8.492, 9.428, 5.621], [9.388, 6.117, 10.682], [4.09, 3.544, 15.058], [3.766, 6.379, 9.614], [6.026, 7.872, 14.454], [5.31, 1.259, 6.718], [0.48, 10.253, 5.062], [3.961, 2.105, 9.648], [3.064, 2.584, 8.284], [10.246, 9.422, 11.834], [3.344, 5.282, 12.394], [2.675, 5.5, 8.919], [4.89, 4.803, 12.557], [9.32, 5.232, 16.364], [10.434, 8.738, 16.363], [5.528, 1.972, 17.817], [2.343, 8.582, 22.07], [9.552, 2.35, 17.924], [7.498, 8.648, 18.62], [4.006, 7.993, 16.526], [9.342, 8.582, 22.069], [3.925, 8.582, 18.444], [2.295, 6.129, 19.78], [4.094, 8.256, 23.883], [4.12, 7.144, 19.814], [2.32, 4.749, 18.342], [0.638, -0.514, 20.245], [2.339, 0.609, 21.869], [0.689, 3.492, 18.585], [0.519, 4.689, 20.221], [4.134, 4.669, 20.176], [5.842, 3.33, 22.069], [7.51, 1.965, 19.537], [9.343, 3.334, 22.072], [5.954, 5.901, 19.738], [5.708, -0.616, 18.186], [4.092, 0.563, 23.823], [0.591, 5.815, 23.833], [4.094, 9.695, 22.352], [6.054, 7.231, 18.046], [7.593, 5.814, 23.828], [2.344, 3.334, 22.067], [9.252, 7.655, 18.441], [7.546, -0.498, 20.176], [4.067, -0.543, 20.176], [5.744, 0.819, 19.718], [0.595, 3.004, 23.882], [7.498, 7.246, 20.113], [5.842, 7.109, 23.459], [0.592, 9.697, 22.353], [7.407, 2.969, 17.683], [7.591, 3.004, 23.884], [0.583, 2.028, 20.012], [0.592, 8.257, 23.882], [9.34, 0.61, 21.872], [4.103, 1.999, 19.938], [4.029, 3.502, 18.458], [5.926, 4.502, 18.231], [2.305, 2.262, 18.162], [9.315, 1.021, 19.81], [9.275, 6.105, 19.807], [9.342, 7.11, 23.459], [9.344, 5.861, 21.875], [4.094, 5.814, 23.831], [5.842, 1.858, 23.458], [5.84, 0.609, 21.872], [0.592, 0.564, 23.825], [2.348, 0.84, 19.712], [7.591, 8.255, 23.883], [2.319, -0.554, 18.205], [5.84, 5.857, 21.875], [7.65, 1.519, 16.266], [9.343, 1.858, 23.458], [2.342, 7.111, 23.462], [5.125, 4.503, 14.179], [7.703, 4.741, 20.19], [0.593, 4.449, 22.36], [5.844, 8.58, 22.067], [4.093, 4.447, 22.357], [7.593, 0.563, 23.829], [0.515, 8.669, 18.683], [7.593, 4.446, 22.357], [2.341, 5.861, 21.878], [2.343, 1.859, 23.455], [7.594, 9.697, 22.355], [4.092, 3.005, 23.882], [0.545, 7.231, 20.141], [4.238, 9.964, 14.721], [4.742, 8.922, 12.337], [7.604, 7.595, 12.815], [1.446, 5.356, 13.724], [2.688, 1.13, 14.219], [8.616, 6.678, 15.986], [9.7, 0.609, 16.378], [3.453, 7.467, 14.018], [4.556, 1.998, 15.184], [9.502, -0.271, 18.337], [8.003, 4.289, 16.296], [1.287, 0.529, 15.58], [10.601, 4.943, 15.462], [3.705, 7.163, 11.467], [1.976, 8.769, 15.364], [5.375, 6.358, 16.135], [9.793, 5.097, 17.972], [5.83, 0.419, 16.179], [8.965, 0.802, 10.358]]}, "notes_on_the_results": {"known_limit": "Where our DFT code holds a lanthanide's 4f shell in the core, it uses pslibrary's PAW files with an added f projector. That projector was set by agreement with VASP, so a repeat in VASP isn't wholly independent. "}, "run_times": ["melt and quench of 2 cells with the learned potential PET-MAD, 64 runs (164 atoms): 1,991 to 6,834 s each on 4 vCPUs (AMD EPYC, Intel Xeon).", "r²SCAN relaxation in our DFT code, 128 runs (164 atoms): 151 to 884 s each on 16 vCPUs (AMD EPYC, Intel Xeon).", "HSE06 single point in our DFT code, 4 runs (164 atoms): 485 to 964 s each on 16 vCPUs (AMD EPYC, Intel Xeon)."]}